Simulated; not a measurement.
{"formula": "CrRh6Ir2", "space_group": "C2/m", "property": "orbital make-up of the electronic states", "method": {"name": "r²SCAN, with Löwdin's projections of the states", "program": "our DFT code", "known_error": "In our tests on 61 crystals, our DFT code and VASP agreed within 0.05 eV on a centre and 1 point on a share nine times in ten, but another choice of orbitals often changes a share by 10 to 60% of itself, and typically moves a centre by 0.1 eV, or by 0.3 for an early metal's d and 0.7 for a metal's p."}, "notes": ["Our DFT code projects the states on free atoms' orbitals, made orthogonal by Löwdin's method, and our own script averages over energy, so counts and shares are approximate.", "A shell's centre is the mean energy of the middle 80% of its filled states, over all its element's atoms, and its marks are the means around their 10% and 90% points. Its count includes its share of the bonds, so a formally empty shell has one too.", "Energies are from the Fermi level, and states are counted down to −12 eV, or −17 for Cr 3d. A shell may have gaps between its marks, so its centre is a mean and needn't be a level. Weight in a distant band can pull a mark far out, and the centre too.", "Densities of states are of both spins, and are converged to about 5%, except beside narrow peaks and in dips. Those at the Fermi level are averaged over about 0.1 eV, so beside a steep edge they take in its tail.", "The rest of the states lies in shells that aren't named, such as most elements' outer s, or in no orbital, as between the atoms. Most metals' empty p shells aren't projected on, so their neighbours' counts and shares take in part of that weight.", "These states are calculated without spin–orbit coupling, which would split Ir 5d.", "The remaining notes are on the crystal's structure and ground state.", "r²SCAN puts the magnetic metals Cr, Fe and Co too low in energy beside many of their compounds, so one that has been made can seem unstable, most of all where that element is among its competing phases.", "r²SCAN can give a metal moments that are too large, or that the real one lacks, and can choose the wrong order."], "structure": {"cell": {"a": 13.993, "b": 2.697, "c": 6.73, "beta": 103.3}, "sites": [["Cr", "2a", 0, 0, 0], ["Rh", "4i", 0.0731, 0, 0.6684], ["Rh", "4i", 0.2565, 0, 0.3279], ["Rh", "4i", 0.338, 0, 0.0021], ["Ir", "4i", 0.4084, 0, 0.6735]], "relaxed_in": "r²SCAN", "starting_structure": "a calculated one from the Alexandria database"}, "values": {"filled_shells": {"Cr 3d": {"electrons_per_atom": 4.9, "centre_eV": -2.46, "lower_mark_eV": -5.2, "upper_mark_eV": -0.7}, "Rh 4d": {"electrons_per_atom": 8.2, "centre_eV": -3.19, "lower_mark_eV": -5.7, "upper_mark_eV": -0.8}, "Ir 5d": {"electrons_per_atom": 7.8, "centre_eV": -3.69, "lower_mark_eV": -6.0, "upper_mark_eV": -0.8}}, "states_at_the_fermi_level_per_eV_per_atom": 1.08, "mean_states_per_eV_per_atom_in_ranges_from_the_fermi_level": {"−1.5 to 0 eV": 1.12, "−0.3 to 0 eV": 1.06, "0 to 0.3 eV": 1.16, "0 to 1.5 eV": 1.0}, "shares_at_the_fermi_level_percent": {"Rh 4d": 66, "Ir 5d": 20, "Cr 3d": 8, "the rest": 6}, "states_at_the_fermi_level_per_eV_per_atom_of_its_element": {"Cr 3d": 0.77, "Rh 4d": 1.07, "Ir 5d": 0.97}}, "ground_state": {"method": "r²SCAN", "program": "our DFT code", "energy_above_hull_meV_per_atom": 30, "magnetic_order": "antiferromagnetic"}, "notes_on_the_results": {"notes": ["Within 1.5 eV of the Fermi level the density of states, per eV and atom and averaged over about 0.1 eV, is highest (1.40) at +0.60 eV. Within 1.5 eV of the Fermi level it is lowest (0.42) at +1.35 eV."]}, "run_times": {"this_property": ["Our DFT code, r²SCAN single point with density of states (18 atoms, 240 k-points, 1,400-point k-mesh for the density of states, spin-polarised): 10 min on 16 vCPUs (Intel Xeon)."]}}